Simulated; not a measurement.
{"formula": "KClO3", "space_group": "R3m", "property": "orbital make-up of the electronic states", "method": {"name": "r²SCAN, with Löwdin's projections of the states", "program": "our DFT code", "known_error": "In our tests on 61 crystals, our DFT code and VASP agreed within 0.05 eV on a centre and 1 point on a share nine times in ten, but another choice of orbitals often changes a share by 10 to 60% of itself, and typically moves a centre by 0.1 eV, or by 0.3 for an early metal's d and 0.7 for a metal's p."}, "notes": ["Our DFT code projects the states on free atoms' orbitals, made orthogonal by Löwdin's method, and our own script averages over energy, so counts and shares are approximate.", "A shell's centre is the mean energy of the middle 80% of its filled states, over all its element's atoms, and its marks are the means around their 10% and 90% points. Its count includes its share of the bonds, so a formally empty shell has one too.", "What a shell has below the lowest energy that is counted, as in the 2s bands of N, O and F, is left out, so its count can be short.", "Energies are from the valence-band top, and states are counted down to −12 eV, or −17 for K 3p. A shell may have gaps between its marks, so its centre is a mean and needn't be a level. Weight in a distant band can pull a mark far out, and the centre too.", "The shares of the highest filled and the lowest empty state are means over any states that are degenerate with them. Those within 0.3 eV can differ, since a flatter band nearby can outweigh that state.", "The rest of the states lies in shells that aren't named, such as most elements' outer s, or in no orbital, as between the atoms. Most metals' empty p shells aren't projected on, so their neighbours' counts and shares take in part of that weight.", "The remaining notes are on the crystal's structure and ground state.", "A real form can lie above another if it is made at high pressure or temperature. DFT can also misrank two forms, as r²SCAN puts rutile above anatase, and hcp Co above bcc.", "The gap in r²SCAN is typically 20 to 30% too narrow, by our tests."], "caution": "The crystal's structure or ground state is in some doubt; see the notes after the results.", "values": {"filled_shells": {"K 3p": {"electrons_per_atom": 6.0, "centre_eV": -11.39, "lower_mark_eV": -11.7, "upper_mark_eV": -11.1}, "Cl 3p": {"electrons_per_atom": 2.4, "centre_eV": -6.79, "lower_mark_eV": -9.0, "upper_mark_eV": -2.3}, "O 2p": {"electrons_per_atom": 4.8, "centre_eV": -2.79, "lower_mark_eV": -7.2, "upper_mark_eV": -0.6}}, "shares_within_0.3_eV_of_the_valence_band_top_percent": {"O 2p": 71, "Cl 3p": 15, "the rest": 14}, "shares_within_0.3_eV_of_the_conduction_band_bottom_percent": {"Cl 3p": 46, "O 2p": 33, "the rest": 21}, "shares_of_the_highest_filled_state_percent": {"O 2p": 67, "Cl 3p": 18, "the rest": 15}, "shares_of_the_lowest_empty_state_percent": {"Cl 3p": 46, "O 2p": 33, "the rest": 21}}, "structure": {"cell": {"a": 5.74, "c": 8.521}, "sites": [["K", "3a", 0, 0, 0], ["Cl", "3a", 0, 0, 0.4857], ["O", "9b", 0.1392, 0.8608, 0.4189]], "relaxed_in": "r²SCAN", "starting_structure": "a calculated one from the Materials Project"}, "ground_state": {"method": "r²SCAN", "program": "our DFT code", "energy_above_hull_meV_per_atom": 112, "magnetic_order": "none"}, "notes_on_the_results": {"notes": ["The highest energy at which K 3p holds most of the states is −11.11 eV, with no empty range between that and the next filled states.", "The remaining notes are on the crystal's structure and ground state.", "Another structure of this formula, a measured one (COD 2106873) in space group P2_1/m, lies 7 meV per atom below the crystal."]}, "run_times": {"this_property": ["Our DFT code, r²SCAN single point with density of states (5 atoms, 6×6×6 k-mesh, 13×13×13 k-mesh for the density of states): 18 s on 4 vCPUs (AMD EPYC)."]}}